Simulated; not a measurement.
{"formula": "NaH3Se2O6", "space_group": "P2_1/c", "property": "formation and cohesive energy", "units": {"formation energy": "eV per atom", "cohesive energy": "eV per atom"}, "notes": ["These energies are for 0 K, without zero-point motion, and without spin–orbit coupling unless their method names it.", "The starting structure is a calculated one from the Materials Cloud three-dimensional crystals database, as copied in the data set Massive Atomic Diversity, with 24 atoms in the primitive cell.", "In the real crystal, each H lies in one of two places at random. Here a third of them lie midway between those places, and the rest in one of them.", "A method without structure_from relaxed the crystal itself. Its time sums all of its runs on this crystal, with any search of magnetic orders. A method with structure_from starts from that ground state, whose runs its time leaves out, and so does one with relaxed_again_from, which then relaxes the crystal by its own method. Runs on elements and free atoms, which many crystals share, are mostly left out too. Machines differ, so like runs' times can differ severalfold. K-points are counted before symmetry."], "calculated": {"the local density approximation": [{"method": "LDA", "program": "our DFT code", "notes": ["Its PAW files were made for PBE, and in tests two programs' LDA formation energies typically differed by 0.01 eV per atom, and by 0.02 in oxides."], "values": {"formation energy": -1.306}, "vCPU_hours": 0.13, "longest_run": "Our DFT code, LDA single point (24 atoms, 150 k-points): 14 s on 4 vCPUs (AMD EPYC)"}], "GGAs": [{"method": "BLYP", "program": "our DFT code", "values": {"formation energy": -0.99}, "vCPU_hours": 0.23, "longest_run": "Our DFT code, BLYP relaxation (24 atoms, 36 k-points, 11 steps): 29 s on 16 vCPUs (Intel Xeon)"}, {"method": "PBE", "program": "VASP 6.6.1", "values": {"formation energy": -1.032}}, {"method": "PBE", "program": "our DFT code", "values": {"formation energy": -1.035}, "vCPU_hours": 0.18, "longest_run": "Our DFT code, PBE single point (24 atoms, 36 k-points, spin-polarised): 13 s on 4 vCPUs (AMD EPYC)"}, {"method": "PBEsol", "program": "our DFT code", "values": {"formation energy": -1.112}, "vCPU_hours": 0.19, "longest_run": "Our DFT code, PBEsol single point with band energies (24 atoms, 36 k-points, bands at 93 k-points): 21 s on 16 vCPUs (AMD EPYC)"}, {"method": "PBEsol", "program": "VASP 6.6.1", "values": {"formation energy": -1.111}}, {"method": "revPBE", "program": "our DFT code", "caution": "Some of these results are doubtful; see the notes after them.", "values": {"formation energy": -0.921}, "vCPU_hours": 0.17, "longest_run": "Our DFT code, revPBE single point (24 atoms, 36 k-points, spin-polarised): 14 s on 4 vCPUs (AMD EPYC)", "notes_on_the_results": {"notes": ["Its relaxation moved far from the starting structure, so its bonding may differ from the real crystal's."]}}, {"method": "RPBE", "program": "our DFT code", "caution": "Some of these results are doubtful; see the notes after them.", "values": {"formation energy": -0.921}, "vCPU_hours": 0.2, "longest_run": "Our DFT code, RPBE single point (24 atoms, 36 k-points, spin-polarised): 14 s on 4 vCPUs (AMD EPYC)", "notes_on_the_results": {"notes": ["Its relaxation moved far from the starting structure, so its bonding may differ from the real crystal's."]}}], "GGAs with dispersion forces": [{"method": "BEEF-vdW", "program": "VASP 6.6.1", "values": {"formation energy": -0.99}}, {"method": "optB86b-vdW", "program": "VASP 6.6.1", "values": {"formation energy": -1.092}}, {"method": "optB88-vdW", "program": "VASP 6.6.1", "values": {"formation energy": -1.109}}, {"method": "PBE+D3", "program": "our DFT code", "values": {"formation energy": -1.078}, "vCPU_hours": 0.14, "longest_run": "Our DFT code, PBE+D3 single point (24 atoms, 128 k-points): 15 s on 4 vCPUs (AMD EPYC)"}, {"method": "rev-vdW-DF2", "program": "VASP 6.6.1", "values": {"formation energy": -1.082}}, {"method": "revPBE+D3", "program": "our DFT code", "values": {"formation energy": -1.008}, "vCPU_hours": 0.15, "longest_run": "Our DFT code, revPBE+D3 single point (24 atoms, 128 k-points): 15 s on 4 vCPUs (AMD EPYC)"}, {"method": "rVV10", "program": "VASP 6.6.1", "values": {"formation energy": -1.097}}, {"method": "vdW-DF-cx", "program": "VASP 6.6.1", "values": {"formation energy": -1.063}}, {"method": "vdW-DF2", "program": "VASP 6.6.1", "values": {"formation energy": -1.059}}, {"method": "vdW-DF3-opt2", "program": "VASP 6.6.1", "values": {"formation energy": -1.111}}], "meta-GGAs": [{"method": "LAK", "program": "VASP 6.6.1", "values": {"formation energy": -1.106}}, {"method": "MS2", "program": "VASP 6.6.1", "values": {"formation energy": -1.019}}, {"method": "revTPSS", "program": "VASP 6.6.1", "notes": ["In our tests this functional took one or more elements, which it isn't run on, to energies that seem too low by over 0.1 eV per atom. A compound could do the same."], "values": {"formation energy": -0.943}}, {"method": "r²SCAN", "program": "our DFT code", "values": {"formation energy": -1.077, "cohesive energy": 3.59}, "vCPU_hours": 0.22, "longest_run": "Our DFT code, r²SCAN relaxation (24 atoms, 36 k-points, 7 steps): 19 s on 16 vCPUs (Intel Xeon)"}, {"method": "r²SCAN", "program": "VASP 6.6.1", "values": {"formation energy": -1.084, "cohesive energy": 3.58}}, {"method": "r²SCAN+D3", "program": "our DFT code", "values": {"formation energy": -1.104}, "vCPU_hours": 0.27, "longest_run": "Our DFT code, r²SCAN+D3 single point with band energies (24 atoms, 36 k-points, bands at 94 k-points): 22 s on 16 vCPUs (Intel Xeon)"}, {"method": "r²SCAN+D4", "program": "our DFT code", "values": {"formation energy": -1.104}, "vCPU_hours": 0.23, "longest_run": "Our DFT code, r²SCAN+D4 single point (24 atoms, 36 k-points, spin-polarised): 16 s on 4 vCPUs (AMD EPYC)"}, {"method": "r²SCAN+rVV10", "program": "our DFT code", "values": {"formation energy": -1.114, "cohesive energy": 3.67}, "vCPU_hours": 0.38, "longest_run": "Our DFT code, r²SCAN+rVV10 relaxation (24 atoms, 36 k-points, 9 steps): 33 s on 16 vCPUs (Intel Xeon)"}, {"method": "SCAN", "program": "VASP 6.6.1", "values": {"formation energy": -1.115}}], "hybrid functionals": [{"method": "B3LYP", "program": "our DFT code", "values": {"formation energy": -1.024}, "vCPU_hours": 0.62, "longest_run": "Our DFT code, B3LYP relaxation (24 atoms, 12 k-points, 2 steps): 37 s on 16 vCPUs (Intel Xeon)"}, {"method": "HSE06", "program": "our DFT code", "values": {"formation energy": -1.03}, "vCPU_hours": 0.51, "longest_run": "Our DFT code, HSE06 relaxation (24 atoms, 12 k-points, 9 steps): 33 s on 16 vCPUs (AMD EPYC)"}, {"method": "HSE06", "program": "VASP 6.6.1", "values": {"formation energy": -1.026}}, {"method": "HSE06+D3", "program": "our DFT code", "values": {"formation energy": -1.072}, "vCPU_hours": 0.91, "longest_run": "Our DFT code, HSE06 single point with band energies (24 atoms, 24 k-points, bands at 3 k-points): 53 s on 16 vCPUs (Intel Xeon)"}, {"method": "HSEsol", "program": "our DFT code", "values": {"formation energy": -1.098}, "vCPU_hours": 1.4, "longest_run": "Our DFT code, HSEsol relaxation (24 atoms, 12 k-points, 9 steps): 2.6 min on 16 vCPUs (AMD EPYC)"}, {"method": "PBE0", "program": "our DFT code", "values": {"formation energy": -1.032}, "vCPU_hours": 0.87, "longest_run": "Our DFT code, PBE0 relaxation (24 atoms, 12 k-points, 10 steps): 89 s on 16 vCPUs (AMD EPYC)"}, {"method": "r²SCAN0", "program": "our DFT code", "values": {"formation energy": -1.062}, "vCPU_hours": 0.67, "longest_run": "Our DFT code, r²SCAN0 single point with band energies (24 atoms, 24 k-points, bands at 3 k-points): 45 s on 16 vCPUs (Intel Xeon)"}, {"method": "r²SCANh", "program": "our DFT code", "values": {"formation energy": -1.07}, "vCPU_hours": 0.5, "longest_run": "Our DFT code, r²SCANh single point with band energies (24 atoms, 16 k-points, bands at 2 k-points): 34 s on 16 vCPUs (Intel Xeon)"}]}, "without_a_value": [{"methods": ["AM05 in VASP"], "why": "It ran, and gave no value of this that we count. Its report says: Elemental O couldn't be calculated in AM05, so there is no formation energy."}, {"methods": ["r²SCAN in ABINIT"]}, {"methods": ["r²SCAN-L in VASP"], "why": "Our set-up doesn't run it."}, {"methods": ["OFR2 in VASP"], "why": "Our set-up doesn't run it."}]}